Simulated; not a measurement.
{"formula": "YScRuPt", "space_group": "F-43m", "property": "orbital make-up of the electronic states", "method": {"name": "r²SCAN, with Löwdin's projections of the states", "program": "our DFT code", "known_error": "In our tests on 61 crystals, our DFT code and VASP agreed within 0.05 eV on a centre and 1 point on a share nine times in ten, but another choice of orbitals often changes a share by 10 to 60% of itself, and typically moves a centre by 0.1 eV, or by 0.3 for an early metal's d and 0.7 for a metal's p."}, "notes": ["Our DFT code projects the states on free atoms' orbitals, made orthogonal by Löwdin's method, and our own script averages over energy, so counts and shares are approximate.", "A shell's centre is the mean energy of the middle 80% of its filled states, over all its element's atoms, and its marks are the means around their 10% and 90% points. Its count includes its share of the bonds, so a formally empty shell has one too.", "Energies are from the Fermi level, and states are counted down to −12 eV, or −17 for Y 4d and Sc 3d. A shell may have gaps between its marks, so its centre is a mean and needn't be a level. Weight in a distant band can pull a mark far out, and the centre too.", "Densities of states are of both spins, and are converged to about 5%, except beside narrow peaks and in dips. Those at the Fermi level are averaged over about 0.1 eV, so beside a steep edge they take in its tail.", "The rest of the states lies in shells that aren't named, such as most elements' outer s, or in no orbital, as between the atoms. Most metals' empty p shells aren't projected on, so their neighbours' counts and shares take in part of that weight.", "The d shells of Y and Sc are wide enough to take in part of the neighbours' states, so their weight in the filled states and at the Fermi level can be too high.", "These states are calculated without spin–orbit coupling, which would split Pt 5d."], "values": {"filled_shells": {"Y 4d": {"electrons_per_atom": 2.2, "centre_eV": -2.87, "lower_mark_eV": -4.8, "upper_mark_eV": -0.9}, "Sc 3d": {"electrons_per_atom": 1.7, "centre_eV": -2.43, "lower_mark_eV": -4.5, "upper_mark_eV": -0.7}, "Ru 4d": {"electrons_per_atom": 7.6, "centre_eV": -1.89, "lower_mark_eV": -3.5, "upper_mark_eV": -1.2}, "Pt 5d": {"electrons_per_atom": 8.9, "centre_eV": -3.95, "lower_mark_eV": -4.5, "upper_mark_eV": -2.6}}, "states_at_the_fermi_level_per_eV_per_atom": 0.34, "mean_states_per_eV_per_atom_in_ranges_from_the_fermi_level": {"−1.5 to 0 eV": 0.52, "−0.3 to 0 eV": 0.28, "0 to 0.3 eV": 0.44, "0 to 1.5 eV": 0.68}, "shares_at_the_fermi_level_percent": {"Ru 4d": 27, "Pt 5d": 20, "Sc 3d": 17, "Y 4d": 16, "the rest": 21}, "states_at_the_fermi_level_per_eV_per_atom_of_its_element": {"Y 4d": 0.22, "Sc 3d": 0.23, "Ru 4d": 0.37, "Pt 5d": 0.27}}, "structure": {"cell": {"a": 6.669}, "sites": [["Y", "4a", 0, 0, 0], ["Sc", "4b", 0.5, 0.5, 0.5], ["Ru", "4c", 0.25, 0.25, 0.25], ["Pt", "4d", 0.75, 0.75, 0.75]], "relaxed_in": "r²SCAN", "starting_structure": "a calculated one from the Alexandria database"}, "ground_state": {"method": "r²SCAN", "program": "our DFT code", "energy_above_hull_meV_per_atom": 97, "magnetic_order": "none"}, "notes_on_the_results": {"notes": ["Within 1.5 eV of the Fermi level the density of states, per eV and atom and averaged over about 0.1 eV, is highest (1.76) at the lower end of that range. Within 1.5 eV of the Fermi level it is lowest (0.27) at −0.20 eV."]}, "run_times": {"this_property": ["Our DFT code, r²SCAN single point with density of states (4 atoms, 9×9×9 k-mesh, 17×17×17 k-mesh for the density of states): 23 s on 4 vCPUs (Intel Xeon)."]}}